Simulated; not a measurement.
{"formula": "C8H12CuN4O6V2", "space_group": "P2_1/c", "property": "effective masses", "method": {"name": "r²SCAN+rVV10 without spin–orbit coupling or phonons, as the bare bands' conductivity masses, averaged over each edge's carriers at 300 K", "program": "The DFT code and BoltzTraP2 26.3.1"}, "notes": ["The layers lie in the bc plane.", "A carrier's mass is the harmonic mean over directions.", "The distance to the next band is the least at one k-point, among the states within 0.1 eV of the edge.", "A density-of-states mass is that of one band with both spins which would hold as many carriers.", "The moments are held in their order, which a real crystal may have lost at 300 K. Another order, even of nearly the same energy, can halve or double a heavy mass.", "Values are capped at 50 mₑ. A heavier mass is only rough, and the interpolation's noise can make it far too light.", "Coordinates of k are in the reciprocal axes of the conventional cell.", "The remaining notes are on the crystal's structure and ground state.", "r²SCAN binds monovalent Cu in oxides too weakly against divalent Cu and the metal, by about 0.1 eV for each Cu atom in our test against measurement. So it makes Cu₂O unstable against CuO and Cu, though the real one is stable.", "Without a U, the gap in r²SCAN+rVV10 of a compound with moments on an open d shell can be several times too narrow.", "r²SCAN+rVV10 can choose the wrong magnetic order, or give one to a crystal that really has none."], "caution": "Some of these results are doubtful; see the notes after them.", "structure": {"cell": {"a": 7.568, "b": 5.28, "c": 16.891, "beta": 101.69}, "sites": [["Cu", "2a", 0, 0, 0], ["V", "4e", 0.0605, 0.0145, 0.8076], ["C", "4e", 0.2104, 0.5386, 0.9705], ["C", "4e", 0.2675, 0.6588, 0.0959], ["C", "4e", 0.3217, 0.139, 0.5136], ["C", "4e", 0.4701, 0.1824, 0.6613], ["O", "4e", 0.0306, 0.0631, 0.1131], ["O", "4e", 0.0911, 0.7318, 0.7528], ["O", "4e", 0.2546, 0.1481, 0.8368], ["N", "4e", 0.177, 0.7237, 0.0228], ["N", "4e", 0.356, 0.0593, 0.5925], ["H", "4e", 0.1523, 0.543, 0.907], ["H", "4e", 0.2673, 0.76, 0.1512], ["H", "4e", 0.3803, 0.1916, 0.9944], ["H", "4e", 0.3989, 0.1906, 0.7114], ["H", "4e", 0.4042, 0.577, 0.8207], ["H", "4e", 0.4987, 0.6268, 0.3558]], "relaxed_in": "r²SCAN+rVV10", "starting_structure": "a measured one from the Crystallography Open Database"}, "values": {"electron_mass_mₑ": "over 50", "electron_masses_by_direction_mₑ": {"along c": 28, "along b": "over 50", "normal to the bc plane": "over 50"}, "electron_mass_within_layers_mₑ": 46, "electron_density_of_states_mass_mₑ": 16, "effective_density_of_conduction_states_at_300_K_per_cm3": 1.6e+21, "conduction_bottom_at": "near k = (0.5, 0.19, 0)", "distance_to_the_next_conduction_band_of_its_spin_eV": 0.0, "distance_to_the_conduction_bottom_of_the_other_spin_eV": 0.18, "hole_mass_mₑ": "over 50", "hole_masses_by_direction_mₑ": {"along b": 45, "along a": "over 50", "normal to the ab plane": "over 50"}, "hole_mass_within_layers_mₑ": "over 50", "hole_density_of_states_mass_mₑ": 12, "effective_density_of_valence_states_at_300_K_per_cm3": 1.1e+21, "valence_top_at": "zone-boundary point k = (0.5, 0, 0)", "distance_to_the_next_valence_band_of_its_spin_eV": 0.0, "distance_to_the_valence_top_of_the_other_spin_eV": 0.15}, "ground_state": {"method": "r²SCAN+rVV10", "program": "dft", "energy_above_hull_meV_per_atom": 178, "magnetic_order": "ferromagnetic", "kind_of_order_is_decided_in_this_method": false}, "notes_on_the_results": {"notes": ["Electrons, whose edge lies at a point near k = (0.5, 0.19, 0): 28.3 mₑ along c, 120 along b and over 680 normal to the bc plane, with a harmonic mean of 67. Within the layers the mass runs from 28.3 mₑ along c to 120 along b, with a harmonic mean of 46.1, or 36.2 with the heavier counted as 50. Their density-of-states mass, that of one band with both spins which would hold as many carriers as all their valleys do, is 15.9 mₑ. At the edge's own wavevector, the next band of its spin lies 0.04 eV higher. Among the states within 0.1 eV of the edge, that vertical distance falls to zero. The other spin's edge lies about 0.18 eV higher.", "Holes, whose edge lies at the zone-boundary point k = (0.5, 0, 0): 44.6 mₑ along b, 160 along a and 1500 normal to the ab plane, with a harmonic mean of 100. Within the layers the mass runs from 44.6 mₑ along b to 1100 along c, with a harmonic mean of 86, or 47.1 with the heavier counted as 50. Their density-of-states mass, that of one band with both spins which would hold as many carriers as all their valleys do, is 12.5 mₑ. At the edge's own wavevector, the next band of its spin lies 0.01 eV lower. Among the states within 0.1 eV of the edge, that vertical distance falls to zero. The other spin's edge lies about 0.15 eV lower.", "HSE06 puts the conduction bottom at zone-boundary point k = (0.5, 0, 0), so the electrons' masses may differ from these.", "HSE06 puts the valence top near k = (0.33, 0.25, 0.17), so the holes' masses may differ from these.", "The gap of these bands, 1.78 eV, is well under HSE06's, 3.12, but HSE06 can overstate the gaps of such compounds, so either may be the nearer.", "The remaining notes are on the crystal's structure and ground state.", "The magnetic order is undecided, since the lowest states are too close to rank with confidence."], "on_the_method": {"known_error": "We have no test on magnets or on bands as narrow as its electrons' and holes', whose masses depend strongly on the functional, and whose real carriers often hop as small polarons."}}, "run_times": {"this_property": ["r²SCAN+rVV10 single point with band energies, 6 runs (66 atoms, 70 k-points, spin-polarised): from 40 s (bands at 1 k-point) to 3.3 min (bands at 320 k-points) on 16 vCPUs (AMD EPYC), summing to 11 min.", "BoltzTraP2, band interpolation and Boltzmann transport (66 atoms, 14 bands, 289 irreducible k-points): 4 s on 4 vCPUs (AMD EPYC).", "Together these used 3.1 vCPU-hours."]}}